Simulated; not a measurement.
{"formula": "Ni3S2", "space_group": "R32", "property": "relaxed structure and ground state", "method": {"name": "r²SCAN+D3", "program": "dft", "in_general": "The crystal is relaxed with density functional theory in a plane-wave PAW code, using r²SCAN+D3, with spin. That is r²SCAN, a meta-GGA functional, with the D3(BJ) correction for dispersion forces. DFT starts from a learned potential's guess (PET-MAD or PET-OMat) where that lies near the starting structure, and from the starting structure too where the guess goes far. A few collinear magnetic orders are tried wherever a moment survives, and the relaxation keeps the starting symmetry unless such an order lowers it. All this is at 0 K, for perfectly ordered crystals, without zero-point energy, spin–orbit coupling or a Hubbard U. D3 adds an attraction between pairs of atoms, whose strength goes by their elements and their numbers of neighbours. It is used with Becke–Johnson damping and without its three-body term. D4 has one, but its pair terms differ too, since they depend on charges and have other fitted numbers. In the binding between layers, chains or molecules, that difference outweighed the triples in about half of 38 crystals that we compared. For some elements the pairs' strength can change abruptly with the number of neighbours, which put steps of up to 75 meV per atom in the energies of their measured crystals as we scaled the cells. Such steps turned up with Cr, Mn, Fe, Co, Ni, Ge, Mo, Tc, Ru, Pd, In, Sn, W, Re, Tl and Pb, though seldom with some of them."}, "notes": ["The dispersion term of r²SCAN+D3 can change abruptly with an atom's number of neighbours. As we scaled measured crystals' cells, this put steps of up to 15 meV per atom in the energies of some with Ni. We didn't check this crystal or its elements' references for such a step. One could make its cell and energy wrong."], "values": {"volume_Å3_per_atom": 12.93, "density_g_per_cm3": 6.17, "formation_energy_eV_per_atom": -0.452, "band_gap_eV": 0.0, "magnetic_order": "none"}, "structure": {"cell": {"a": 5.648, "c": 7.02}, "sites": [["Ni", "9d", 0.7448, 0, 0], ["S", "6c", 0, 0, 0.2468]], "relaxed_in": "r²SCAN+D3", "starting_structure": "a measured one from the Crystallography Open Database", "before_relaxation": {"space_group": "R32", "cell": {"a": 5.746, "c": 7.135}, "sites": [["Ni", "9d", 0.747, 0, 0], ["S", "6c", 0, 0, 0.245]]}}, "measured": ["Measured at an unlisted temperature: a = 5.746 Å and c = 7.135 Å (Fleet, American Mineralogist 62, 341, 1977; COD 9000564). The relaxed volume is 4.9% smaller. In the measured cell, the relaxed fractional coordinates put every atom within 0.02 Å of its measured place."], "notes_on_the_results": {"notes": ["Relaxed Ni₃S₂: space group R32, 5 atoms in the primitive cell, 12.93 Å³ per atom, 6.17 g/cm³", "Neighbours: Ni has 4 S (2 at 2.22 and 2 at 2.25 Å) and 4 Ni (2 at 2.46 and 2 at 2.50 Å) [NiS₄ tetrahedron, angles 100 to 127°]. S has 6 Ni (3 at 2.22 and 3 at 2.25 Å).", "Formation energy: −0.452 eV per atom, from ferromagnetic fcc Ni (space group Fm-3m) and orthorhombic S₈ (space group Fddd).", "Magnetism: no moments. No lower state came from starting with parallel spins.", "Band gap (r²SCAN+D3): none, so it is a metal. The density of states at the Fermi level, averaged over about 0.1 eV, is 0.39 per eV per atom."]}, "run_times": {"this_calculation": ["The learned potential PET-OMat, first guess at the structure, which DFT may not use (5 atoms): 16 s on 4 vCPUs (Intel Xeon).", "r²SCAN+D3 single point, 5 runs (5 atoms): from 8 s (500 k-points, light settings) to 52 s (500 k-points, spin-polarised, light settings) on 4 vCPUs (Intel Xeon), summing to 1.9 min.", "r²SCAN+D3 relaxation (5 atoms, 9×9×9 k-mesh, 4 steps): 40 s on 4 vCPUs (Intel Xeon).", "r²SCAN+D3 single point with band energies (5 atoms, 686 k-points, bands at 371 k-points): 25 s on 4 vCPUs (Intel Xeon).", "s-dftd3, D3 dispersion energies at several volumes (5 atoms): 2 s on 4 vCPUs (Intel Xeon).", "Together these used 13 vCPU-minutes."]}}